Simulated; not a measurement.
{"formula": "Y6Sn2AsTe3", "space_group": "C2/m", "property": "optical response and colour of a metal", "method": {"name": "r²SCAN+rVV10", "program": "dft", "known_error": "In our tests on 21 metals, its reflectance near 633 nm missed the measured one by 4 percentage points in the median, but by 19 to 28 in copper, TiN and AuAl₂, and in an earlier test by 38 in VN."}, "notes": ["The spectrum is that of independent particles, without local fields or spin–orbit coupling. The free electrons' damping isn't calculated, but taken as 0.1 eV. The transitions between bands are smeared by 0.1 eV, and their lifetimes, which would smooth peaks and dips, are left out.", "A reflectance is a flat surface's at normal incidence, and the colour is that of its mirror reflection in daylight. They and ε are means over polarisations. The film is free-standing and has that mean ε, and the sunlight is AM1.5G. The sphere is far smaller than the wavelength, and a value for a range is a mean over photon energy.", "The lowest plasmon is taken as the first energy at which ε₁ rises through zero with an ε₂ under 2, or under 5 if that zero is sharp. The strongest peak of energy loss can lie far higher. Over 8 eV ε₁ often grazes zero, so the plasmon can be many eV wide, and another zero could have counted. Its energy hasn't been tested against measurement."], "structure": {"cell": {"a": 18.928, "b": 4.316, "c": 8.697, "beta": 103.64}, "sites": [["Y", "4i", 0.1584, 0, 0.0875], ["Y", "4i", 0.169, 0, 0.5748], ["Y", "4i", 0.4966, 0, 0.7691], ["Sn", "4i", 0.334, 0, 0.669], ["As", "2a", 0, 0, 0], ["Te", "2c", 0, 0, 0.5], ["Te", "4i", 0.3332, 0, 0.1659]], "relaxed_in": "r²SCAN+rVV10", "starting_structure": "a guess, made by putting other elements into a known structure and scaling its cell"}, "values": {"unscreened_plasma_energy_of_free_electrons_eV": 2.96, "least_unscreened_plasma_energy_over_polarisations_eV": 2.74, "polarisation_of_plasmon_and_onset": "in the direction in which the crystal conducts best", "lowest_plasmon_eV": 15.26, "interband_onset_eV": null, "reflectance_percent": {"450 nm": 33, "550 nm": 35, "633 nm": 37, "650 nm": 38}, "permittivity_at_633_nm": {"ε1": 5.6, "ε2": 10}, "interband_ε2": {"0.5 eV": 2.1, "0.75 eV": 4.2, "1 eV": 7.4, "1.25 eV": 11, "1.5 eV": 12, "2 eV": 10, "3 eV": 8.6, "5 eV": 9.0}, "colour_CIELAB": {"L*": 66, "a*": 1, "b*": 2, "C*": 2}, "sunlight_absorbed_by_an_opaque_piece_percent": 62, "daylight_through_a_10_nm_film_percent": 42, "width_of_hyperbolic_range_eV": 0.0, "absorption_of_a_small_sphere_in_water_um2_per_um3": {"400 to 700 nm": 14, "700 to 1350 nm": 5.9}, "mean_interband_ε2_from_800_to_2500_nm": 7.5}, "ground_state": {"method": "r²SCAN+rVV10", "program": "dft", "energy_above_hull_meV_per_atom": 11, "magnetic_order": "none"}, "notes_on_the_results": {"notes": ["The free electrons' plasma energy is 2.96 eV (3.1 along b, 3.0 at 51° from c and 2.7 at 38° from a). The plasmon is given for light polarised in the direction in which the crystal conducts best. That polarisation's ε₁ first rises through zero at 0.68 eV, but with an ε₂ of 9.6 that is too damped to count as a plasmon. The lowest zero that is sharp, or has little loss, is the plasmon at 15.26 eV.", "Up to 8 eV, the mean ε₂ of the transitions between bands has a local peak of 12 at 1.6 eV. For light polarised in the direction in which the crystal conducts best, the ε₂ of the transitions between bands is already over 1 at 0.3 eV, the lowest energy that is looked at, so no onset is given. A clear window, in which it stays under 1 just above the plasmon, is looked for only where the plasmon lies under 5 eV.", "At 633 nm, depending on the polarisation, the reflectance runs from 35 to 40%, a contrast of 5 points.", "Between 0.5 and 5 eV, a small sphere of it in water absorbs with its most prominent peak at 0.66 eV, where its cross-section for each volume is 12 μm² per μm³ and ε is −2.3 + 4.1i for the polarisation that absorbs most. By 5 eV that cross-section has risen further, to 46. The sphere's plasmon needs ε₁ near −3.5 and a small ε₂.", "From 5.19 eV to 5.98 eV, ε₁ is negative for one polarisation and positive for another. But to count as hyperbolic it has to be larger in size than ε₂ in both, and no such range is 0.05 eV wide. Within that stretch it comes nearest at 5.74 eV, where ε is −0.73 + 8.3i at 42° from c and 0.64 + 7.6i at 29° from a."]}, "run_times": {"this_property": ["r²SCAN+rVV10 single point with independent-particle optics (12 atoms, 200 k-points, 100-point k-mesh for the optics, 204 bands, k·p interpolation between the k-points): 71 s on 16 vCPUs (AMD EPYC)."]}}